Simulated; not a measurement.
{"formula": "PdS2O6F2", "space_group": "P-3", "property": "electric field gradients and quadrupole couplings", "method": {"name": "r²SCAN+rVV10", "program": "dft", "known_error": "In our tests on 74 crystals, none a known magnet or with a U, 83 quadrupole couplings lay typically 10% from the measured ones, but small ones can be far off, and in four salts with nearly degenerate d orbitals Fe's Mössbauer splittings were mostly 1.6 to 3 times too large."}, "notes": ["The gradients are for atoms at rest. Vzz is the tensor's principal value of largest size. A coupling is the size of eQVzz/h, for the isotope's tabulated quadrupole moment Q (Stone, IAEA, INDC(NDS)-0833, 2021).", "The gradients are those of the magnetic state, whose order, uneven filling of the orbitals or slight distortion can give a site a gradient or an asymmetry that the structure's symmetry forbids. Where it makes a site's atoms differ, the largest is given. An NQR line leaves out the hyperfine field of that order, which would split it.", "The remaining notes are on the crystal's structure and ground state.", "Without a U, the gap in r²SCAN+rVV10 of a compound with moments on an open d shell can be several times too narrow.", "r²SCAN+rVV10 can choose the wrong magnetic order, or give one to a crystal that really has none."], "caution": "The crystal's structure or ground state is in some doubt; see the notes after the results.", "structure": {"cell": {"a": 4.985, "c": 6.909}, "sites": [["Pd", "1a", 0, 0, 0], ["S", "2d", "1/3", "2/3", 0.238], ["O", "6g", 0.0536, 0.3806, 0.189], ["F", "2d", "1/3", "2/3", 0.4635]], "relaxed_in": "r²SCAN+rVV10", "starting_structure": "a calculated one from the Alexandria database"}, "values": {"sites": {"Pd": {"Vzz_1e21_V_per_m2": null}, "S": {"Vzz_1e21_V_per_m2": 7.92, "asymmetry": 0.0, "isotope": "33S", "quadrupole_coupling_size_MHz": 13.3, "highest_NQR_line_MHz": 6.64}, "O": {"Vzz_1e21_V_per_m2": 13.5, "asymmetry": 0.23, "Vzz_axis": "towards a neighbouring S", "isotope": "17O", "quadrupole_coupling_size_MHz": 8.38, "highest_NQR_line_MHz": 2.49}, "F": {"Vzz_1e21_V_per_m2": 24.5, "asymmetry": 0.0}}}, "ground_state": {"method": "r²SCAN+rVV10", "program": "dft", "energy_above_hull_meV_per_atom": 0, "magnetic_order": "ferromagnetic", "kind_of_order_is_decided_in_this_method": false}, "notes_on_the_results": {"notes": ["In 10²¹ V/m², Vzz comes out as −1.07 (asymmetry 0.00) at Pd. That isn't given as a value, since it's what is left of large parts that cancel, on which our codes have disagreed.", "By Löwdin's projections, O's p orbital along the axis of Vzz holds 1.45 electrons, and the two across it 1.76 each on average. These counts move charge from anions to cations, so they compare only between sites with like neighbours, and to about 0.03 electron. In our tests such counts followed large changes of a gradient, but not always those of about 10%.", "The remaining notes are on the crystal's structure and ground state.", "The magnetic order is undecided, since the lowest states are too close to rank with confidence."]}, "run_times": {"this_property": ["r²SCAN+rVV10 single point with electric field gradients (11 atoms, 288 k-points, spin-polarised): 16 s on 16 vCPUs (AMD EPYC).", "r²SCAN+rVV10 single point (11 atoms, 288 k-points, spin-polarised): 16 s on 16 vCPUs (AMD EPYC).", "Together these used 8.5 vCPU-minutes."]}}